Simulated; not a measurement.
{"formula": "CsPmMnBr6", "space_group": "P312", "property": "magnetic ground state among collinear orders", "method": {"name": "r²SCAN+U+rVV10 (U = 1.7 eV on Mn)", "program": "our DFT code", "known_error": "On oxides and halides with a U in our tests, it told rightly whether a magnet has a net moment or is an antiferromagnet in 158 of 184, missed measured ordered moments by 0.3 μB on average, and gave an order to 10 of 11 that really have none. Its competing phases and elements may have used any of our builds. Put on one zero, their energies agreed within 0.13 meV per atom in nine of ten, but about one magnetic run in fifty ended in another state."}, "notes": ["The moments are spins alone, and a site's is that within a sphere whose radius is about 0.4 of its atom's shortest bond.", "Pm is calculated as trivalent, with its 4f electrons held in the core, so their moment and levels are left out. Its PAW file is pslibrary's, regenerated with an added f projector that was set by agreement with VASP.", "In our tests on five chlorides and bromides, the gap in r²SCAN with a U was up to 1.5 eV too narrow."], "caution": "Some of these results are doubtful; see the notes after them.", "structure": {"cell": {"a": 7.195, "c": 7.923}, "sites": [["Cs", "1a", 0, 0, 0], ["Pm", "1d", "1/3", "2/3", 0.5], ["Mn", "1f", "2/3", "1/3", 0.5], ["Br", "6l", 0.3805, 0.0175, 0.2965]], "relaxed_in": "r²SCAN+U+rVV10 (U = 1.7 eV on Mn)", "starting_structure": "a calculated one from the Alexandria database"}, "values": {"magnetic_order_without_4f_moments": "ferromagnetic", "kind_of_order_is_decided_in_this_method": false, "net_moment_without_4f_moments_μB_per_formula_unit": 5.0, "magnetisation_without_4f_moments_T": 0.16, "site_moments_without_4f_moments_μB": {"Mn": 4.57}, "list_of_orders": [{"order": "spins opposed in 2/3 of the Mn–Mn pairs at 7.19 Å and all at 7.92 Å", "energy_meV_per_magnetic_atom": -0.2}, {"order": "spins opposed in 2/3 of the Mn–Mn pairs at 7.19 Å and none at 7.92 Å", "energy_meV_per_magnetic_atom": -0.1}, {"order": "spins opposed in none of the Mn–Mn pairs at 7.19 Å and all at 7.92 Å", "energy_meV_per_magnetic_atom": 0.0}, {"order": "parallel spins", "energy_meV_per_magnetic_atom": 0}]}, "ground_state": {"method": "r²SCAN+U+rVV10", "program": "our DFT code", "energy_above_hull_meV_per_atom": 66}, "notes_on_the_results": {"notes": ["By their coarse meshes of k-points, the list's energies can be several meV off.", "The magnetic order is undecided, since the lowest states are too close to rank with confidence. One of them has opposed spins and no net moment, and the values are for another. The spins lie 7.2 Å or more apart and hardly couple, so they would be paramagnetic at all but the lowest temperatures.", "No state is clearly lower than this one, of those found from four collinear starts. The list's distances and energies, per Mn, are from rougher runs with fewer k-points, on the structure relaxed from parallel spins. With the full k-points, and relaxed only where that promised a gain, the best other state lies 0.1 meV per Mn lower. That is so slight that parallel spins are shown by convention. The gap depends on the order: in r²SCAN+U+rVV10 and on the same k-points, another state, with opposed spins and no net moment, has a gap that is 0.16 eV wider."]}}